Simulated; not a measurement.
{"formula": "RbMgAcBr6", "space_group": "P-31c", "property": "relaxed structure and formation energy", "method": {"name": "r²SCAN+rVV10", "program": "dft", "known_error": "On compounds with a large volume per atom in our tests, it missed measured formation enthalpies by 0.06 eV per atom and volumes by 1.7% on average."}, "notes": ["A learned potential took the relaxation's first steps, and DFT finished it. No distortion of lower symmetry was looked for, except any that an order of spins or orbitals brings, so the crystal may be unstable against one.", "The values with spin–orbit coupling rest on a further run, with no atom moved. All the others leave it out.", "The hull is built from a list of measured and predicted phases of these elements, in the same method. Most of those were relaxed by a learned potential and then loosely by DFT, which in a few left the potential's cell as it was.", "The formation energy is relative to bcc Rb, hcp Mg, fcc Ac and solid Br₂.", "Our list of phases has no other structure of this formula, so none was compared.", "Actinium has no stable isotope, so this crystal is radioactive.", "The gap of a halide in r²SCAN+rVV10 is typically 25 to 35% too narrow, by our tests.", "With spin–orbit coupling a gap in r²SCAN+rVV10 is usually too narrow, so it needn't be nearer the real one than the gap without."], "structure": {"cell": {"a": 7.487, "c": 13.981}, "sites": [["Rb", "2b", 0, 0, 0], ["Mg", "2c", "1/3", "2/3", 0.25], ["Ac", "2d", "2/3", "1/3", 0.25], ["Br", "12i", 0.0352, 0.3883, 0.1352]], "relaxed_in": "r²SCAN+rVV10", "before_relaxation": {"source": "a calculated one from the Alexandria database", "space_group": "P-31c", "cell": {"a": 7.555, "c": 14.942}, "sites": [["Rb", "2b", 0, 0, 0], ["Mg", "2c", "1/3", "2/3", 0.25], ["Ac", "2d", "2/3", "1/3", 0.25], ["Br", "12i", 0.033, 0.3869, 0.1419]]}}, "values": {"formation_energy_eV_per_atom": -1.998, "energy_above_hull_meV_per_atom": 93, "cohesive_energy_eV_per_atom": 3.71, "band_gap_eV": 4.94, "gap_is_direct": true, "least_direct_gap_eV": 4.94, "density_g_per_cm3": 3.99, "volume_Å3_per_atom": 37.7, "magnetic_order": "none", "formation_energy_with_spin_orbit_eV_per_atom": -1.994, "band_gap_with_spin_orbit_eV": 4.83, "least_direct_gap_with_spin_orbit_eV": 4.83, "dimensions_of_bonding": 3, "is_polar": false, "nearest_neighbours_Å": {"Mg–Br": 2.69, "Ac–Br": 3.04, "Rb–Br": 3.37}, "neighbours": {"Rb": "6 Br at 3.37 Å [RbBr₆ octahedron]", "Mg": "6 Br at 2.69 Å [MgBr₆ octahedron, angles 88 to 96°]", "Ac": "6 Br at 3.04 Å [AcBr₆ octahedron, angles 76 to 96°]", "Br": "1 Mg at 2.69 Å, 1 Ac at 3.04 Å and 1 Rb at 3.37 Å"}, "lowest_mixture_of_other_formulas": [{"formula": "Rb2AcBr5", "space_group": "Pnma", "share_of_atoms": 0.444, "formation_energy_eV_per_atom": -2.226, "structure_is_by_analogy": true}, {"formula": "MgBr2", "space_group": "P-3m1", "share_of_atoms": 0.333, "formation_energy_eV_per_atom": -1.71, "structure_is_from": "the Materials Project"}, {"formula": "AcBr3", "space_group": "P6_3/m", "share_of_atoms": 0.222, "formation_energy_eV_per_atom": -2.394, "structure_is_from": "the Materials Project"}], "energy_above_that_mixture_meV_per_atom": 93}, "notes_on_the_results": {"notes": ["Through its 6 Br, Mg shares edges with 3 Ac. Through its 6 Br, Ac shares edges with 3 Mg. That count leaves out Rb.", "No moments survive from a start with parallel spins.", "The band gap is direct, at Γ."]}, "run_times": {"relaxation_and_ground_state": ["The learned potential PET-MAD, first guess at the structure, which DFT may not use (18 atoms): 11 s on 4 vCPUs (AMD EPYC).", "r²SCAN+rVV10 single point, 2 runs (18 atoms): 48 s (12 k-points) and 2.4 min (18 k-points, spin-polarised) on 4 vCPUs (Intel Xeon).", "r²SCAN+rVV10 relaxation, 2 runs (18 atoms): 56 s (75 k-points, 2 steps) and 2.4 min (18 k-points, 11 steps) on 16 vCPUs (Intel Xeon).", "r²SCAN+rVV10 single point with band energies, 2 runs (18 atoms, 18 k-points): 28 s (bands at 24 k-points) and 48 s (bands at 28 k-points) on 16 vCPUs (Intel Xeon).", "r²SCAN+rVV10+SOC single point with band energies, 2 runs (18 atoms, 12 k-points): 3.5 min (bands at 8 k-points) and 5.9 min (with a search for the band edges over many further k-points) on 16 vCPUs (Intel Xeon).", "Together these used 4.0 vCPU-hours."]}}